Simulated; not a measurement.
{"formula": "Am4Pd3Cu", "space_group": "Pmm2", "property": "magnetic ground state among collinear orders", "method": {"name": "r²SCAN", "program": "dft", "known_error": "On compounds of Ce, Yb and the actinides in our tests, it told rightly whether a magnet has a net moment or is an antiferromagnet in 29 of 41, and gave moments to 30 of 43 that have no magnetic order."}, "notes": ["The moments are spins alone, and a site's is that within a sphere whose radius is about 0.4 of its atom's shortest bond.", "A label such as Am1 counts that element's sites, in the structure's order.", "The values with spin–orbit coupling rest on a further run, with no atom moved and the spins started along c. All the others leave it out.", "The polarisation is averaged over about 0.1 eV.", "One compound that might be among its lowest competing phases, Am₁₀Pd₂₁ (structure by analogy, space group C2/m, with 62 atoms in its primitive cell), went uncalculated, so the energy above the hull may be too low.", "Nearly all the compounds of Am from which the hull is built are copies of like elements' compounds, so a missing competing phase is likelier than usual.", "A partly filled 5f shell has several states in r²SCAN, and a calculation can end in one that is up to 0.1 eV per atom above the lowest, with another gap and another ranking of the magnetic orders. In our tests, r²SCAN's volumes for metals with moments on americium ran from 4 to 15% too large. In our tests against measurement, r²SCAN bound trivalent americium too weakly, by about 0.8 eV for each Am atom, and tetravalent by 0.4. So it can make americium divalent where it really isn't.", "The moments on americium are the spins alone, without the orbital moment. In trivalent americium, the usual kind, the orbital moment cancels the spin, so americium may really have no moment.", "DFT can miss strong correlation in the 5f bands of americium, so the real states at the Fermi level may be quite different.", "r²SCAN can give a metal moments that are too large, or that the real one lacks, and can choose the wrong order."], "caution": "Some of these results are doubtful; see the notes after them.", "values": {"magnetic_order": "ferromagnetic", "kind_of_order_is_decided_in_this_method": false, "net_moment_μB_per_formula_unit": 28.34, "magnetisation_T": 1.74, "site_moments_μB": {"Am1": 6.48, "Am2": 6.46, "Am3": 6.45, "Am4": 6.45, "Pd1": -0.05, "Pd2": -0.05, "Pd3": -0.05}, "spin_polarisation_at_fermi_level_percent": 44, "with_spin_orbit": {"sizes_of_spin_moments_μB": {"Am": 6.2}, "net_spin_moment_μB_per_formula_unit": 27.34}, "without_it_on_the_same_k_points": {"sizes_of_spin_moments_μB": {"Am": 6.46}, "net_spin_moment_μB_per_formula_unit": 28.32}, "list_of_orders": [{"order": "parallel spins", "energy_meV_per_magnetic_atom": 0}, {"order": "spins opposed in none of the Am1–Am4 pairs at 3.76 Å, none of the Am2–Am3 pairs at 3.77 Å, none of the Am1–Am2 pairs at 3.79 Å and all of the Am3–Am4 pairs at 3.81 Å", "energy_meV_per_magnetic_atom": 8.0}, {"order": "spins opposed in half of the Am1–Am4 pairs at 3.76 Å, half of the Am2–Am3 pairs at 3.77 Å, all of the Am1–Am2 pairs at 3.79 Å and all of the Am3–Am4 pairs at 3.81 Å", "energy_meV_per_magnetic_atom": 8.6}, {"order": "spins opposed in all of the Am1–Am4 pairs at 3.76 Å, none of the Am2–Am3 pairs at 3.77 Å, none of the Am1–Am2 pairs at 3.79 Å and none of the Am3–Am4 pairs at 3.81 Å", "energy_meV_per_magnetic_atom": 17.2}]}, "structure": {"cell": {"a": 4.036, "b": 4.298, "c": 10.958}, "sites": [["Am", "1a", 0, 0, 0], ["Am", "1b", 0, 0.5, 0.285], ["Am", "1c", 0.5, 0, 0.4998], ["Am", "1d", 0.5, 0.5, 0.7865], ["Pd", "1a", 0, 0, 0.724], ["Pd", "1b", 0, 0.5, 0.5616], ["Pd", "1c", 0.5, 0, 0.2115], ["Cu", "1d", 0.5, 0.5, 0.0747]], "relaxed_in": "r²SCAN", "starting_structure": "a guess, made by putting other elements into another crystal's structure, with its cell estimated from like compounds, by learned potentials and a fit to DFT's volumes"}, "ground_state": {"method": "r²SCAN", "program": "dft", "energy_above_hull_meV_per_atom": 10}, "notes_on_the_results": {"notes": ["By their coarse meshes of k-points, the list's energies can be several meV off.", "The magnetic order is undecided, since the lowest states are too close to rank with confidence. One of them has opposed spins and no net moment, and the values are for another.", "This is the lowest state found from 29 collinear starts. The list's distances and energies, per Am, are from rougher runs with fewer k-points, on the structure relaxed from parallel spins. With the two compared states relaxed and with the full k-points, the best other state (spins opposed in half of the Am1–Am4 pairs at 3.76 Å, half of Am2–Am3 at 3.77 Å, all of Am1–Am2 at 3.79 Å and all of Am3–Am4 at 3.81 Å) lies 3.9 meV per Am higher. The best other state turns over less often than the simplest orders do, as with two layers up and two down, or unevenly, as with one spin in four. Against parallel spins, the lowest of the simplest lies at +17.9 meV per Am with the full k-points. The list leaves out further states, from +12.0 up.", "Spin–orbit coupling takes the ground state's density of states at the Fermi level from 0.58 to 1.09 per eV per atom. So large a change may come from a sharp peak, and is then unreliable."]}}